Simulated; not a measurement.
{"formula": "La2Au2In3", "space_group": "C2/m", "property": "orbital make-up of the electronic states", "method": {"name": "r²SCAN, with Löwdin's projections of the states", "program": "our DFT code", "known_error": "In our tests on 61 crystals, our DFT code and VASP agreed within 0.05 eV on a centre and 1 point on a share nine times in ten, but another choice of orbitals often changes a share by 10 to 60% of itself, and typically moves a centre by 0.1 eV, or by 0.3 for an early metal's d and 0.7 for a metal's p."}, "notes": ["Our DFT code projects the states on free atoms' orbitals, made orthogonal by Löwdin's method, and our own script averages over energy, so counts and shares are approximate.", "A shell's centre is the mean energy of the middle 80% of its filled states, over all its element's atoms, and its marks are the means around their 10% and 90% points. Its count includes its share of the bonds, so a formally empty shell has one too.", "Energies are from the Fermi level, and states are counted down to −12 eV, or −17 for La 5d, In 5s and In 5p. A shell may have gaps between its marks, so its centre is a mean and needn't be a level. Weight in a distant band can pull a mark far out, and the centre too.", "Densities of states are of both spins, and are converged to about 5%, except beside narrow peaks and in dips. Those at the Fermi level are averaged over about 0.1 eV, so beside a steep edge they take in its tail.", "The rest of the states lies in shells that aren't named, such as most elements' outer s, or in no orbital, as between the atoms. Most metals' empty p shells aren't projected on, so their neighbours' counts and shares take in part of that weight.", "The d shell of La is wide enough to take in part of the neighbours' states, so its weight in the filled states and at the Fermi level can be too high.", "The f shell of La is empty in the free atom, so its count is mixed in from other states, and its weight in the filled states and at the Fermi level depends much on the projection.", "These states are calculated without spin–orbit coupling, which would split Au 5d and In 5p."], "structure": {"cell": {"a": 11.035, "b": 4.659, "c": 7.455, "beta": 111.88}, "sites": [["La", "4i", 0.3521, 0, 0.2122], ["Au", "4i", 0.3424, 0, 0.77], ["In", "2a", 0, 0, 0], ["In", "4i", 0.1101, 0, 0.4326]], "relaxed_in": "r²SCAN", "starting_structure": "a calculated one from the Alexandria database"}, "values": {"filled_shells": {"La 5d": {"electrons_per_atom": 2.2, "centre_eV": -2.11, "lower_mark_eV": -6.0, "upper_mark_eV": -0.2}, "La 4f": {"electrons_per_atom": 0.2, "centre_eV": -1.69, "lower_mark_eV": -5.0, "upper_mark_eV": -0.1}, "Au 5d": {"electrons_per_atom": 9.5, "centre_eV": -4.9, "lower_mark_eV": -5.6, "upper_mark_eV": -4.1}, "In 5s": {"electrons_per_atom": 1.2, "centre_eV": -5.68, "lower_mark_eV": -8.1, "upper_mark_eV": -1.7}, "In 5p": {"electrons_per_atom": 2.2, "centre_eV": -2.67, "lower_mark_eV": -6.4, "upper_mark_eV": -0.4}}, "states_at_the_fermi_level_per_eV_per_atom": 0.66, "mean_states_per_eV_per_atom_in_ranges_from_the_fermi_level": {"−1.5 to 0 eV": 0.6, "−0.3 to 0 eV": 0.68, "0 to 0.3 eV": 0.6, "0 to 1.5 eV": 0.53}, "shares_at_the_fermi_level_percent": {"La 5d": 43, "In 5p": 34, "La 4f": 5, "Au 5d": 4, "In 5s": 4, "the rest": 10}, "states_at_the_fermi_level_per_eV_per_atom_of_its_element": {"La 5d": 0.99, "La 4f": 0.11, "Au 5d": 0.1, "In 5s": 0.055, "In 5p": 0.53}}, "ground_state": {"method": "r²SCAN", "program": "our DFT code", "energy_above_hull_meV_per_atom": 68, "magnetic_order": "none"}, "notes_on_the_results": {"notes": ["Within 1.5 eV of the Fermi level the density of states, per eV and atom and averaged over about 0.1 eV, is highest (0.81) at the upper end of that range. Within 1.5 eV of the Fermi level it is lowest (0.28) at the lower end of that range."]}, "run_times": {"this_property": ["Our DFT code, r²SCAN single point with density of states (7 atoms, 405 k-points, 2,560-point k-mesh for the density of states): 36 s on 16 vCPUs (AMD EPYC)."]}}